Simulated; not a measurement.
{"reaction": "AlMe2(NHiPr) → AlMe2(NH2) + propene", "what": "Loss of an alkene from NHiPr in (isopropylamido)dimethylaluminium, in the gas", "ligands": {"Me": "methyl", "NHiPr": "isopropylamido", "NH2": "amido"}, "about": "Each species is calculated as one uncharged molecule in vacuum, in its lowest form found, whatever its form in a real solid, liquid or vapour. Molecules are chosen to fill series, and some have never been made.", "series": ["Loss of an alkene from NHiPr in MMe2(NHiPr), in the gas", "Loss of an alkene from X in AlMe2X, in the gas"], "method": {"program": "The DFT code, in Gaussian basis sets, with all electrons and scalar relativity (X2C).", "structures": "Shapes, conformers and spins were searched with the learned potential OrbMol-v2. The lowest few of each spin were then relaxed in PBE0-D3(BJ), which also gave the harmonic vibrations. That used x2c-TZVPPall on C and H, and the energies' basis on other atoms.", "energies": "Single points on those structures, each with a search for lower electronic states, in x2c-TZVPPall (quadruple zeta from K on) with added diffuse functions, and with no counterpoise correction. Open shells are unrestricted, and so is a singlet where that lowers it. Each species has the spin that is lowest in ωB97M-V, which is the main method. ωB97M(2) is a double hybrid.", "CCSD(T)": "On restricted Hartree–Fock orbitals, in x2c-TZVPPall, plus MP2's change on going to x2c-QZVPPall with added diffuse functions. Hf to Hg instead have cc-pwCVTZ-PP and cc-pwCVQZ-PP, with core potentials. The valence is correlated, with any shells just under it, and the rest is frozen. It isn't extrapolated to a complete basis.", "thermal_terms": "An ideal gas at 1 bar, of rigid rotors with PBE0-D3(BJ)'s unscaled harmonic vibrations. The entropy of modes under about 100 cm⁻¹ is damped by Grimme's formula. Only one conformer counts, so entropies and free energies of floppy molecules are rough. All the methods share these terms, and the spin–orbit shift.", "charges_and_bond_orders": "Intrinsic charges and spin populations come from the DFT code's own form of intrinsic atomic orbitals, and bond orders are Wiberg–Mayer indices in similar orbitals.", "spin_orbit_coupling": "Only degenerate radicals' first-order lowering is counted, from their PBE0 orbitals, or for a free atom from the DFT code's built-in PBE atom."}, "check_against_measurements": "This kind of step is unchecked, as the check had no such case. On 16 measured enthalpies of reductive elimination (of H2, CH4, SiH4 or a halogen, mostly from groups 13 and 14), ωB97M-V is off by a mean of 11 kJ/mol (3.7%), and passes the marks that were set beforehand.", "check_of_the_search": "Of 139 random reactions that were searched again, with 2.5 times the effort and other random starts, 0 of 263 species and 2 of 32 saddles came out over 4 kJ/mol lower. The largest fall in a barrier was 41 kJ/mol (13%). The reaction enthalpies moved by a mean of 0.1 kJ/mol (0.04%). That leaves out 1 whose repeat hadn't ended.", "products_less_reactants": {"enthalpy_at_298_K_kJ_per_mol": {"ωB97M-V": 62.1, "PBE0-D3(BJ)": 73.0, "r²SCAN-D4": 64.6, "ωB97M(2)": 64.9, "CCSD(T)": 60.8}, "agreement": "The 5 values agree on its sign. They span 12 kJ/mol, or 20% of ωB97M-V's.", "its_parts_kJ_per_mol": {"ωB97M-V electronic energy": 73.3, "spin–orbit shift": 0.0, "PBE0-D3(BJ) zero-point energy": -13.6, "heating to 298 K": 2.5}, "PBE0-D3(BJ)_entropy_at_298_K_J_per_mol_K": 169, "ωB97M-V_Gibbs_energy_at_1_bar_kJ_per_mol": {"298 K": 12, "500 K": -25, "700 K": -62}, "D3(BJ)_dispersion's_part_of_PBE0's_value_kJ_per_mol": 11.4}, "barrier": {"path": "One step, in the reactant's spin, in which a hydrogen moves from the alkyl group's second carbon to the ligand's donor atom, whose bond to that group breaks. No other mechanism was searched, and one may be faster.", "search": "It's the lowest found in 24 tries with the learned potential OrbMol-v2, refined in PBE0-D3(BJ). Only the potential's own saddle, which lies close by, was followed downhill to both sides.", "check_against_measurements": "This kind of step is unchecked, as the check had no such case. A check on 9 measured activation energies (of β-hydride elimination from alkyls of B, Al and Ga, and of the decay of SiH4, Si2H6 and GeH4) missed its marks, as only 5 gave a saddle in PBE0. With ωB97M-V added for such saddles, 9 of the same cases give one, and ωB97M-V is off by a mean of 10 kJ/mol (6.3%), and most on Si2H6, whose saddle lies under its products. Its changes between like molecules are 83% off, and too few are clear for a verdict.", "from_the_separate_reactants_to_the_saddle_without_tunnelling": {"enthalpy_at_298_K_kJ_per_mol": {"ωB97M-V": 300.2, "PBE0-D3(BJ)": 291.1, "r²SCAN-D4": 289.5, "ωB97M(2)": 306.2, "CCSD(T)": 306.0}, "agreement": "The 5 values agree on its sign. They span 17 kJ/mol, or 6% of ωB97M-V's.", "its_parts_kJ_per_mol": {"ωB97M-V electronic energy": 319.2, "spin–orbit shift": 0.0, "PBE0-D3(BJ) zero-point energy": -18.1, "heating to 298 K": -0.9}, "PBE0-D3(BJ)_entropy_at_298_K_J_per_mol_K": -6, "ωB97M-V_Gibbs_energy_at_1_bar_kJ_per_mol": {"298 K": 302, "500 K": 302, "700 K": 302}, "D3(BJ)_dispersion's_part_of_PBE0's_value_kJ_per_mol": -4.7}, "saddle_in_PBE0-D3(BJ)": {"imaginary_wavenumber_cm⁻¹": 1215, "breaking": [{"bond": "C–H", "length_Å": 1.681, "order": 0.32}, {"bond": "N–C", "length_Å": 1.559, "order": 0.86}], "forming": [{"bond": "N–H", "length_Å": 1.164, "order": 0.55}], "moving_hydrogen's_intrinsic_charge_e": 0.28, "centre's_intrinsic_charge_e": 1.21, "atoms_Å": "Al 0.000 0.000 0.000; C 1.872 0.158 0.515; H 2.131 1.165 0.851; H 2.522 -0.071 -0.337; H 2.139 -0.545 1.310; C -0.998 -1.661 -0.102; H -0.705 -2.237 -0.986; H -0.811 -2.302 0.764; H -2.074 -1.486 -0.173; C -1.372 1.413 1.795; C -1.401 2.347 0.600; C -2.787 2.651 0.140; N -0.881 1.534 -0.624; H -0.367 1.006 2.017; H -2.084 0.594 1.648; H -1.668 1.935 2.705; H -0.697 3.175 0.752; H -3.555 2.536 0.906; H -2.879 3.621 -0.351; H -2.016 1.558 -0.878; H -0.422 2.163 -1.274"}}, "rates": {"method": "Transition-state theory for this one path, with no tunnelling or recrossing. It's capped where the step or its reverse would outrun the collisions of hard spheres 5 Å across. It's the forward rate alone, in the high-pressure limit, so a small molecule at a reactor's pressure can be far slower, and a surface far faster. The rates aren't checked against measurements, and an error of 10 kJ/mol changes one 8-fold at 300 °C. The methods share their entropies, whose error can be tenfold too, and isn't in the spread.", "200 °C": {"log10_of_the_rate_per_s": {"ωB97M-V": -20.4, "PBE0-D3(BJ)": -19.4, "r²SCAN-D4": -19.2, "ωB97M(2)": -21.0, "CCSD(T)": -21.0}, "spread_across_methods_in_powers_of_ten": 1.8, "in_ωB97M-V": {"set_by": "the saddle", "ΔH_kJ_per_mol": 300, "log10_of_the_prefactor_of_exp(−ΔH/RT)_per_s": 12.8}}, "300 °C": {"log10_of_the_rate_per_s": {"ωB97M-V": -14.5, "PBE0-D3(BJ)": -13.7, "r²SCAN-D4": -13.5, "ωB97M(2)": -15.0, "CCSD(T)": -15.0}, "spread_across_methods_in_powers_of_ten": 1.5, "in_ωB97M-V": {"set_by": "the saddle", "ΔH_kJ_per_mol": 300, "log10_of_the_prefactor_of_exp(−ΔH/RT)_per_s": 12.9}}, "400 °C": {"log10_of_the_rate_per_s": {"ωB97M-V": -10.3, "PBE0-D3(BJ)": -9.6, "r²SCAN-D4": -9.5, "ωB97M(2)": -10.8, "CCSD(T)": -10.8}, "spread_across_methods_in_powers_of_ten": 1.3, "in_ωB97M-V": {"set_by": "the saddle", "ΔH_kJ_per_mol": 300, "log10_of_the_prefactor_of_exp(−ΔH/RT)_per_s": 13.0}}}, "species": [{"species": "AlMe2(NHiPr)", "name": "(isopropylamido)dimethylaluminium", "formula": "C5H14AlN", "spin": "singlet", "starts_relaxed": {"by the learned potential": 32, "by DFT, until clearly higher": 3}, "in_PBE0-D3(BJ)": {"bonds_to_the_centre": [{"ligand": "Me", "count": 2, "distances_Å": {"Al–C": 1.956}, "bond_order": 0.82, "relaxed_force_constant_N_per_m": 228, "ligand's_intrinsic_charge_e": -0.39}, {"ligand": "NHiPr", "count": 1, "distances_Å": {"Al–N": 1.775}, "bond_order": 0.96, "relaxed_force_constant_N_per_m": 377, "ligand's_intrinsic_charge_e": -0.38}], "angles_degrees": {"C–Al–C": [124], "C–Al–N": [118]}, "centre's_charge_e": {"intrinsic": 1.15, "Bader": 2.33}, "dipole_moment_D": 0.38, "highest_filled_level_eV": -6.57, "orbital_gap_eV": 6.17, "zero_point_energy_kJ_per_mol": 476.9, "entropy_at_298_K_J_per_mol_K": 439, "strongest_harmonic_infrared_bands_[cm⁻¹,km/mol]": [[715, 112], [780, 118], [1201, 87], [1220, 72], [3126, 91]], "atoms_Å": "Al 0.000 0.000 0.000; C -1.306 -1.003 -1.054; H -1.735 -0.394 -1.855; H -2.144 -1.338 -0.434; H -0.870 -1.892 -1.514; C 1.792 -0.639 0.439; H 2.346 -0.916 -0.463; H 2.387 0.103 0.977; H 1.748 -1.538 1.062; C -1.567 3.579 -0.369; C -1.745 2.293 0.428; C -2.422 2.573 1.764; N -0.485 1.596 0.606; H -1.116 3.370 -1.340; H -0.907 4.268 0.167; H -2.521 4.086 -0.529; H -2.400 1.629 -0.147; H -1.794 3.226 2.377; H -3.386 3.068 1.628; H -2.582 1.646 2.317; H 0.164 2.148 1.150"}}, {"species": "AlMe2(NH2)", "name": "amidodimethylaluminium", "formula": "C2H8AlN", "spin": "singlet", "starts_relaxed": {"by the learned potential": 24, "by DFT, until clearly higher": 1}, "in_PBE0-D3(BJ)": {"bonds_to_the_centre": [{"ligand": "Me", "count": 2, "distances_Å": {"Al–C": 1.953}, "bond_order": 0.82, "relaxed_force_constant_N_per_m": 231, "ligand's_intrinsic_charge_e": -0.39}, {"ligand": "NH2", "count": 1, "distances_Å": {"Al–N": 1.774}, "bond_order": 0.97, "relaxed_force_constant_N_per_m": 379, "ligand's_intrinsic_charge_e": -0.4}], "angles_degrees": {"C–Al–C": [123], "C–Al–N": [118]}, "centre's_charge_e": {"intrinsic": 1.19, "Bader": 2.34}, "dipole_moment_D": 0.49, "highest_filled_level_eV": -7.24, "orbital_gap_eV": 6.79, "zero_point_energy_kJ_per_mol": 253.9, "entropy_at_298_K_J_per_mol_K": 344, "strongest_harmonic_infrared_bands_[cm⁻¹,km/mol]": [[419, 156], [757, 184], [838, 182], [1221, 59], [1567, 54]], "atoms_Å": "Al 0.000 0.000 0.000; C -0.128 -1.938 0.197; H -0.367 -2.213 1.229; H -0.928 -2.350 -0.425; H 0.798 -2.453 -0.071; C -1.532 1.200 0.164; H -1.250 2.255 0.125; H -2.255 1.025 -0.638; H -2.068 1.035 1.103; N 1.590 0.707 -0.344; H 2.445 0.187 -0.453; H 1.775 1.691 -0.452"}}, {"species": "propene", "name": "propene", "formula": "C3H6", "smiles": "C=CC", "spin": "singlet"}], "run_times": ["search over shapes, conformers and spins, with the learned potential OrbMol-v2, 3 runs (9 to 21 atoms): 18 to 148 s each on 4 vCPUs (AMD EPYC).", "PBE0-D3(BJ) relaxations and vibrations, in the DFT code (21 atoms): 136 s on 8 vCPUs (AMD EPYC).", "single points in four functionals, with PBE0's charges and bond orders, in the DFT code, 2 runs (21 atoms): 78 to 107 s each on 8 vCPUs (AMD EPYC).", "PBE0-D3(BJ) relaxations and vibrations, in the DFT code, 2 runs (9 to 12 atoms): 12 to 25 s each on 4 vCPUs (AMD EPYC).", "single points in four functionals, with PBE0's charges and bond orders, in the DFT code, 2 runs (9 to 12 atoms): 27 to 47 s each on 4 vCPUs (AMD EPYC).", "CCSD(T) in a triple-zeta basis, and MP2 in a quadruple-zeta one, in the DFT code, 2 runs (21 atoms): 299 to 317 s each on 16 vCPUs (AMD EPYC).", "CCSD(T) in a triple-zeta basis, and MP2 in a quadruple-zeta one, in the DFT code, 2 runs (9 to 12 atoms): 7 to 18 s each on 8 vCPUs (AMD EPYC).", "search for the saddle point, with the learned potential OrbMol-v2 (21 atoms): 377 s on 4 vCPUs (AMD EPYC).", "PBE0-D3(BJ) saddle search and vibrations, in the DFT code (21 atoms): 101 s on 8 vCPUs (AMD EPYC)."]}